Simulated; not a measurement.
{"formula": "LaAuGa", "space_group": "Imm2", "property": "surface energy and work function", "of": {"face": "(1 0 1)", "terminations": ["La, with La at 0.22 Å and 2 Ga at 1.44 Å beneath it as cut", "2 Au, with 2 Ga at 1.34 Å beneath it as cut"]}, "method": {"name": "r²SCAN on a slab", "program": "dft", "known_error": "In our r²SCAN tests, work functions were 0.2 eV too low on average and up to 0.7 (37 faces of 16 crystals), and five elements' mean surface energies within 21% of measurement; compounds' are untested."}, "notes": ["The surface stress is rough: in our test on one face of a metal, it went from 0.8 to 1.9 N/m with the mesh and the thickness.", "The cut breaks 23.0 La–Au (3.21 to 3.35 Å), 11.5 La–Ga (3.15 to 3.48 Å) and 5.8 Au–Ga (2.69 Å) bonds per nm², for the two new faces together.", "The slab's two sides differ, so its energy and stress are their means, and any pair of numbers is in the order of the terminations.", "The slab is bare and stoichiometric. A learned potential (PET-OMat) chose its cut and starting positions, from which r²SCAN relaxed it, with its middle held. A reconstruction may have been missed, and no other thickness was tried.", "The values leave out spin–orbit coupling."], "values": {"mean_surface_energy_J_per_m2": 1.34, "work_function_eV": [2.33, 4.26], "mean_tensile_surface_stress_averaged_over_directions_N_per_m": -0.4, "outer_atoms_move_out_from_slab_middle_A": [{"La": -0.28}, {"Au": -0.41}]}, "structure": {"cell": {"a": 4.646, "b": 7.535, "c": 7.958}, "sites": [["La", "2a", 0, 0, 0], ["La", "2b", 0, 0.5, 0.0544], ["Au", "4d", 0, 0.2263, 0.3631], ["Ga", "4d", 0, 0.3093, 0.6962]], "relaxed_in": "r²SCAN", "starting_structure": "a calculated one, made by putting other elements into a structure from the Materials Project or the Crystallography Open Database and relaxing it with the learned potential PET-OMat", "slab": {"atoms": 24, "thickness_A": 16.0, "surface_cell": {"a": 5.95, "b": 5.95, "gamma": 101.5}}}, "ground_state": {"method": "r²SCAN", "program": "dft", "energy_above_hull_meV_per_atom": 0, "magnetic_order": "none"}, "notes_on_the_results": {"notes": ["Another cut of this face gives 1.32 J/m², as the mean of its two sides."]}, "run_times": {"this_property": ["The learned potential PET-OMat, first guess at the structure, which DFT may not use (6 atoms): 9 s on 4 vCPUs (AMD EPYC).", "The learned potential PET-OMat, screening and relaxations of candidate slabs, 3 runs (at most 112 atoms): from 53 s (1 face) to 3.0 min (12 faces) on 16 vCPUs (AMD EPYC), summing to 4.8 min.", "r²SCAN relaxation in a fixed cell, 5 runs (cell with vacuum): from 55 s (24 atoms, 49 k-points, 5 steps) to 6.9 min (48 atoms, 20 k-points, 10 steps) on 16 vCPUs, summing to 14 min.", "r²SCAN single point, 10 runs: from 25 s (6 atoms, 12×12×12 k-mesh) to 7.6 min (48 atoms, 48 k-points, cell with vacuum) on 16 vCPUs, summing to 19 min.", "Together these used 10 vCPU-hours.", "These runs were for 5 cuts of its faces together."]}}